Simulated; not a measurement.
{"formula": "C13H13ClN2O3", "space_group": "P2_1", "property": "Bader charges", "method": {"name": "r²SCAN+rVV10, with Bader's analysis of the density", "program": "our DFT code", "known_error": "In our tests on over 100 crystals, our DFT code's and VASP's mean charges of an element differed by 0.01 e in the median, and by about 0.3 e at most, in perchlorates, where our DFT code's match a calculation with all the electrons."}, "notes": ["Sites are numbered by element in the order of the structure's list, and are given only where an element's atoms differ by 0.05 e or more.", "A Bader charge is not an oxidation state: in a salt it's usually smaller, and in an alloy it also counts how the atoms share the space.", "Our own script averages the atoms' charges, and gives any maximum of the density on a bond between two like atoms of a non-metal or metalloid to those atoms.", "The remaining notes are on the crystal's structure and ground state.", "In a crystal of molecules, the gap in r²SCAN+rVV10 was typically 35 to 45% narrower than by G₀W₀ in our tests."], "values": {"mean_charges_e": {"C": 0.3, "H": 0.22, "O": -1.26, "N": -1.37, "Cl": -0.27}, "charges_of_unlike_sites_e": {"C1": 0.01, "C2": -0.01, "C3": 0.05, "C4": 0.58, "C5": 0.02, "C6": -0.02, "C7": -0.02, "C8": 0.0, "C9": 0.01, "C10": 1.7, "C11": 0.07, "C12": 1.12, "C13": 0.45, "H1": 0.1, "H2": 0.06, "H3": 0.04, "H4": 0.08, "H5": 0.08, "H6": 0.1, "H7": 0.64, "H8": 0.03, "H9": 0.02, "H10": 0.52, "H11": 0.09, "H12": 0.55, "H13": 0.52, "O1": -1.22, "O2": -1.26, "O3": -1.29}, "mean_basin_volumes_Å3": {"C": 9.6, "H": 5.4, "O": 17.0, "N": 15.8, "Cl": 30.3}}, "structure": {"cell": {"a": 8.833, "b": 5.685, "c": 12.327, "beta": 87.14}, "sites": [["C", "2a", -0.0034, 0.0132, 0.2067], ["C", "2a", 0.0367, 0.8509, 0.1269], ["C", "2a", 0.0611, 1, 0.3074], ["C", "2a", 0.1423, 0.6748, 0.1466], ["C", "2a", 0.1651, 0.8272, 0.3286], ["C", "2a", 0.207, 0.6622, 0.2486], ["C", "2a", 0.2683, 0.1129, 0.7204], ["C", "2a", 0.2918, 0.9864, 0.9165], ["C", "2a", 0.2996, 0.2627, 0.6354], ["C", "2a", 0.3173, 0.4738, 0.2726], ["C", "2a", 0.3288, 0.1474, 0.8232], ["C", "2a", 0.3957, 0.4577, 0.6499], ["C", "2a", 0.4217, 0.3375, 0.833], ["H", "2a", -0.0156, 0.8582, 0.0494], ["H", "2a", 0.0863, 0.6477, 0.809], ["H", "2a", 0.1702, 0.9531, 0.9247], ["H", "2a", 0.2145, 0.8156, 0.407], ["H", "2a", 0.1926, 0.9658, 0.7084], ["H", "2a", 0.251, 0.239, 0.5572], ["H", "2a", 0.253, 0.4101, 0.1017], ["H", "2a", 0.3481, 0.8162, 0.9058], ["H", "2a", 0.3254, 0.062, 0.9931], ["H", "2a", 0.3962, 0.5893, 0.4966], ["H", "2a", 0.475, 0.3814, 0.9076], ["H", "2a", 0.4711, 0.1248, 0.2374], ["H", "2a", 0.5029, 0.7506, 0.591], ["O", "2a", 0.1795, 0.5198, 0.0674], ["O", "2a", 0.3519, 0.3271, 0.1963], ["O", "2a", 0.3712, 0.4652, 0.3644], ["N", "2a", 0.4315, 0.6151, 0.5732], ["N", "2a", 0.4533, 0.4857, 0.749], ["Cl", "2a", 0.0071, 0.2013, 0.4088]], "relaxed_in": "r²SCAN+rVV10", "starting_structure": "a measured one from the Crystallography Open Database"}, "ground_state": {"method": "r²SCAN+rVV10", "program": "our DFT code", "energy_above_hull_meV_per_atom": 201, "magnetic_order": "none"}, "notes_on_the_results": {"notes": ["The remaining notes are on the crystal's structure and ground state.", "Its volume ends 6% smaller than in the measured structure from which it began. The calculation leaves out thermal and zero-point expansion."]}, "run_times": {"this_property": ["Our DFT code, r²SCAN+rVV10 single point with Bader charges (64 atoms, 72 k-points): 43 s on 16 vCPUs (Intel Xeon)."]}}